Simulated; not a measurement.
{"formula": "Y2ZnGe3", "space_group": "Pnma", "property": "electric field gradients and quadrupole couplings", "method": {"name": "r²SCAN", "program": "dft", "known_error": "In our tests on 74 crystals, 83 quadrupole couplings of various elements lay typically 10% from the measured ones, and within 25% four times in five, though small ones can be far off."}, "notes": ["The gradients are for atoms at rest. Vzz is the tensor's principal value of largest size. A coupling is the size of eQVzz/h, for the isotope's tabulated quadrupole moment Q (Stone, IAEA, INDC(NDS)-0833, 2021). A site's number counts its element's sites in the structure's order."], "caution": "Some of these results are doubtful; see the notes after them.", "values": {"sites": {"Y1": {"Vzz_1e21_V_per_m2": -2.65, "asymmetry": 0.9}, "Y2": {"Vzz_1e21_V_per_m2": -3.05, "asymmetry": 0.63}, "Zn": {"Vzz_1e21_V_per_m2": 2.9, "asymmetry": 0.17, "Vzz_axis": "at 87° to its shortest bond (to Ge)", "isotope": "67Zn", "quadrupole_coupling_size_MHz": 8.55, "highest_NQR_line_MHz": 2.55}, "Ge1": {"Vzz_1e21_V_per_m2": -10.2, "asymmetry": 0.06, "isotope": "73Ge", "quadrupole_coupling_size_MHz": 48.2, "highest_NQR_line_MHz": 8.03}, "Ge2": {"Vzz_1e21_V_per_m2": -8.4, "asymmetry": 0.59, "isotope": "73Ge", "quadrupole_coupling_size_MHz": 39.8, "highest_NQR_line_MHz": 6.45}, "Ge3": {"Vzz_1e21_V_per_m2": -4.85, "asymmetry": 0.29, "isotope": "73Ge", "quadrupole_coupling_size_MHz": 23.0, "highest_NQR_line_MHz": 3.81}}}, "structure": {"cell": {"a": 6.725, "b": 4.18, "c": 17.881}, "sites": [["Y", "4c", 0.1804, 0.25, 0.0814], ["Y", "4c", 0.1979, 0.25, 0.2999], ["Zn", "4c", 0.45, 0.25, 0.9404], ["Ge", "4c", -0.0069, 0.25, 0.8179], ["Ge", "4c", 0.1197, 0.25, 0.686], ["Ge", "4c", 0.2509, 0.25, 0.4648]], "relaxed_in": "r²SCAN", "starting_structure": "a calculated one from the Alexandria database"}, "ground_state": {"method": "r²SCAN", "program": "dft", "energy_above_hull_meV_per_atom": 4, "magnetic_order": "none"}, "notes_on_the_results": {"notes": ["At Y1, Y2, Ge1, Ge2 and Ge3, a coarser mesh of k-points may change the gradient by up to a quarter, or by 0.04 × 10²¹ V/m² where it is small.", "Where the asymmetry is near 1, Vzz's sign and axis say little."]}, "run_times": {"this_property": ["r²SCAN single point with electric field gradients, 2 runs (24 atoms): 43 s (180 k-points) and 54 s (384 k-points) on 16 vCPUs (Intel Xeon)."]}}